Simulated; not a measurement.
{"formula": "C38H32F2N2Si2", "space_group": "P-1", "property": "effective masses", "method": {"name": "r²SCAN+rVV10 without spin–orbit coupling or phonons, as the bare bands' conductivity masses, averaged over each edge's carriers at 300 K", "program": "The DFT code and BoltzTraP2 26.3.1"}, "notes": ["A carrier's mass is the harmonic mean over directions.", "The distance to the next band is the least at one k-point, among the states within 0.1 eV of the edge.", "A density-of-states mass gives the effective density of states at 300 K, and can lie under the conductivity mass where a band isn't parabolic.", "Values are capped at 50 mₑ. A heavier mass is only rough, and the interpolation's noise can make it far too light.", "Coordinates of k are in the reciprocal axes of the conventional cell.", "The remaining notes are on the crystal's structure and ground state.", "In a crystal of molecules, the gap in r²SCAN+rVV10 was typically 35 to 45% narrower than by G₀W₀ in our tests."], "caution": "Some of these results are doubtful; see the notes after them.", "structure": {"cell": {"a": 7.775, "b": 8.803, "c": 11.21, "alpha": 94.01, "beta": 105.1, "gamma": 97.41}, "sites": [["N", "2i", 0.0475, 0.0517, 0.0414], ["H", "2i", 0.0215, 0.5798, 0.2323], ["H", "2i", 0.0204, 0.9516, 0.7423], ["H", "2i", 0.1105, 0.841, 0.1768], ["H", "2i", 0.121, 0.7467, 0.4145], ["H", "2i", 0.1452, 0.4554, 0.6128], ["H", "2i", 0.1353, 0.6836, 0.8374], ["H", "2i", 0.2032, 0.9486, 0.5938], ["H", "2i", 0.3044, 0.7258, 0.9813], ["H", "2i", 0.3289, 0.4526, 0.4658], ["H", "2i", 0.351, 0.6355, 0.8499], ["H", "2i", 0.3321, 0.9973, 0.4119], ["H", "2i", 0.381, 0.5245, 0.1157], ["H", "2i", 0.3499, 0.1534, 0.8962], ["H", "2i", 0.3798, 0.3205, 0.7321], ["H", "2i", 0.461, 0.7551, 0.4219], ["H", "2i", 0.4788, 0.9116, 0.9072], ["Si", "2i", 0.3205, 0.2448, 0.2466], ["C", "2i", -0.0003, 0.2382, 0.8853], ["C", "2i", 0.0169, 0.138, 0.3354], ["C", "2i", 0.0404, 0.7471, 0.4803], ["C", "2i", 0.0505, 0.3835, 0.8549], ["C", "2i", 0.0871, 0.8603, 0.5809], ["C", "2i", 0.0882, 0.1953, 1.0006], ["C", "2i", 0.1089, 0.3654, 0.5356], ["C", "2i", 0.1688, 0.2499, 0.3502], ["C", "2i", 0.1913, 0.4869, 0.9359], ["C", "2i", 0.2122, 0.3643, 0.4513], ["C", "2i", 0.2245, 0.2984, 0.0868], ["C", "2i", 0.2478, 0.6417, 0.8997], ["C", "2i", 0.2757, 0.4424, 0.0514], ["C", "2i", 0.4017, 0.9652, 0.344], ["C", "2i", 0.4173, 0.0619, 0.252], ["C", "2i", 0.4202, 0.1201, 0.8291], ["C", "2i", 0.4372, 0.2146, 0.737], ["C", "2i", 0.4733, 0.8281, 0.3495], ["C", "2i", 0.5073, 0.0164, 0.1654], ["F", "2i", 0.4844, 0.3848, 0.3076]], "relaxed_in": "r²SCAN+rVV10", "starting_structure": "a measured one from the Crystallography Open Database"}, "values": {"electron_mass_mₑ": 3.4, "electron_masses_by_direction_mₑ": {"at 14° from the normal to the ac plane": 1.3, "at 12° from a": 7.6, "normal to the ab plane": "over 50"}, "electron_density_of_states_mass_mₑ": 4.2, "effective_density_of_conduction_states_at_300_K_per_cm3": 2.1e+20, "conduction_bottom_at": "zone-boundary point k = (0.5, −0.5, 0)", "distance_to_the_next_conduction_band_eV": 1.44, "hole_mass_mₑ": 29, "hole_masses_by_direction_mₑ": {"at 16° from b": 19, "at 20° from [111]": 25, "at 8° from [10−1]": "over 50"}, "hole_density_of_states_mass_mₑ": 12, "effective_density_of_valence_states_at_300_K_per_cm3": 1e+21, "valence_top_at": "near k = (0.15, 0.13, 0.33)", "distance_to_the_next_valence_band_eV": 0.04}, "ground_state": {"method": "r²SCAN+rVV10", "program": "dft", "energy_above_hull_meV_per_atom": 215, "magnetic_order": "none"}, "notes_on_the_results": {"notes": ["Electrons, whose edge lies at the zone-boundary point k = (0.5, −0.5, 0): 1.33 mₑ at 14° from the normal to the ac plane, 7.61 at 12° from a and 130 normal to the ab plane, with a harmonic mean of 3.36. Their density-of-states mass, with all bands and valleys, is 4.19 mₑ. At the edge's own wavevector, the next band lies 1.61 eV higher. Among the states within 0.1 eV of the edge, that vertical distance falls to about 1.44 eV.", "Holes, whose edge lies at a point near k = (0.15, 0.13, 0.33): 19.1 mₑ at 16° from b, 25.4 at 20° from [111] and 86 at 8° from [10−1], with a harmonic mean of 29.1. Their density-of-states mass, with all bands and valleys, is 11.7 mₑ. At the edge's own wavevector, the next band lies 0.13 eV lower. Among the states within 0.1 eV of the edge, that vertical distance falls to about 0.04 eV.", "HSE06 puts the valence top at zone-boundary point k = (0, 0, 0.5), so the holes' masses may differ from these."], "on_the_method": {"known_error": "We have no test on crystals of molecules or on bands as narrow as its electrons' and holes', whose masses depend strongly on the functional, and whose real carriers often hop as small polarons."}}, "run_times": {"this_property": ["r²SCAN+rVV10 single point with band energies, 6 runs (76 atoms, 12 k-points): from 7 s (bands at 1 k-point) to 85 s (bands at 320 k-points) on 16 vCPUs (AMD EPYC), summing to 4.6 min.", "BoltzTraP2, band interpolation and Boltzmann transport (76 atoms, 4 bands, 486 irreducible k-points): 3 s on 4 vCPUs (AMD EPYC).", "Together these used 74 vCPU-minutes."]}}